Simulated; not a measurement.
{"formula": "FeSbS", "space_group": "P2_1/c", "property": "Seebeck coefficient against doping and temperature", "of": {"carriers": "electrons"}, "method": {"name": "Boltzmann equation at a constant relaxation time, on r²SCAN's bands with spin–orbit coupling", "program": "The DFT code and BoltzTraP2 26.3.1", "known_error": "In our tests on 18 doped crystals with gaps under 1 eV in r²SCAN, it missed 76 measured coefficients by 24 μV/K in the median, and nine in ten by under 100."}, "notes": ["BoltzTraP2 interpolated the bands from 416 k-points that symmetry leaves distinct, and misses further points near the edges by about 1 meV.", "Each mass is that of one parabolic band with as many electrons and the same conductivity or Seebeck coefficient. Those are of the electrons alone, and count the undoped crystal's own among them.", "The values without an axis are for grains of all orientations side by side. In so low a symmetry the axes are the conductivity's principal ones, which are found anew at each doping and temperature.", "While one sign of carrier conducts, the coefficient depends on how the relaxation time changes with energy, and not on its length. The second set of values has scattering in proportion to the density of states, which in doped crystals missed measurements by more, nearly always falling short, and sometimes had the wrong sign.", "Doping only moves the Fermi level in the static crystal's bands, which is crude at 10²¹ per cm³. Phonon drag and polarons are left out, and whether the crystal can be so doped or so heated isn't calculated."], "caution": "Some of these results are doubtful; see the notes after them.", "structure": {"cell": {"a": 6.018, "b": 5.908, "c": 5.996, "beta": 112.19}, "sites": [["Fe", "4e", 0.1986, 0.0169, 0.1972], ["Sb", "4e", 0.3527, 0.6319, 0.1305], ["S", "4e", 0.1415, 0.137, 0.8288]], "relaxed_in": "r²SCAN", "starting_structure": "a measured one from the Crystallography Open Database"}, "values": {"net_doping_per_cm3": [1e+18, 1e+19, 1e+20, 1e+21], "seebeck_coefficient_microvolt_per_K": {"300 K": [-760, -562, -365, -180], "600 K": [-622, -636, -441, -245], "900 K": [-151, -312, -460, -276]}, "seebeck_coefficient_with_scattering_by_density_of_states_microvolt_per_K": {"300 K": [-706, -508, -313, -138], "600 K": [-510, -610, -418, -230], "900 K": [-116, -279, -453, -274]}, "seebeck_coefficient_by_axis_microvolt_per_K": {"best conducting": {"300 K": [-741, -543, -345, -157], "600 K": [-687, -611, -414, -218], "900 K": [-173, -370, -437, -247]}, "second": {"300 K": [-774, -576, -379, -194], "600 K": [-557, -642, -448, -250], "900 K": [-42, -225, -495, -312]}, "third": {"300 K": [-808, -610, -413, -225], "600 K": [-581, -680, -486, -287], "900 K": [-245, -332, -456, -276]}}, "conductivity_over_relaxation_time_1e18_per_ohm_m_s": {"300 K": [0.0077, 0.077, 0.77, 7.7], "600 K": [0.0099, 0.076, 0.76, 7.5], "900 K": [0.15, 0.18, 0.75, 7.2]}, "conductivity_over_relaxation_time_by_axis_1e18_per_ohm_m_s": {"best conducting": {"300 K": [0.013, 0.13, 1.3, 12], "600 K": [0.013, 0.11, 1.1, 10], "900 K": [0.17, 0.2, 0.93, 8.7]}, "second": {"300 K": [0.006, 0.06, 0.6, 6.3], "600 K": [0.0088, 0.064, 0.64, 6.5], "900 K": [0.15, 0.17, 0.66, 6.7]}, "third": {"300 K": [0.0038, 0.038, 0.38, 4.4], "600 K": [0.0075, 0.055, 0.55, 5.8], "900 K": [0.14, 0.16, 0.65, 6.3]}}, "undoped_seebeck_coefficient_microvolt_per_K": {"600 K": -37, "900 K": -129}, "undoped_seebeck_coefficient_with_scattering_by_density_of_states_microvolt_per_K": {"600 K": 132, "900 K": -95}, "undoped_seebeck_coefficient_by_axis_microvolt_per_K": {"best conducting": {"600 K": -148, "900 K": -143}, "second": {"600 K": 115, "900 K": -20}, "third": {"600 K": -70, "900 K": -236}}, "undoped_conductivity_over_relaxation_time_1e18_per_ohm_m_s": {"600 K": 0.0063, "900 K": 0.15}, "undoped_conductivity_over_relaxation_time_by_axis_1e18_per_ohm_m_s": {"best conducting": {"600 K": 0.0072, "900 K": 0.17}, "second": {"600 K": 0.0064, "900 K": 0.15}, "third": {"600 K": 0.0053, "900 K": 0.14}}, "undoped_carriers_of_each_sign_per_cm3": {"600 K": 4.2e+17, "900 K": 1.2e+19}, "fermi_level_above_the_conduction_band_bottom_eV": {"300 K": [-0.16, -0.1, -0.04, 0.03], "600 K": [-0.37, -0.26, -0.14, -0.01], "900 K": [-0.41, -0.39, -0.25, -0.07]}, "conductivity_mass_in_electron_masses": {"300 K": [3.7, 3.7, 3.7, 3.6], "600 K": [3.7, 3.7, 3.7, 3.7], "900 K": [3.9, 3.9, 3.9, 3.9]}, "seebeck_mass_in_electron_masses": {"300 K": [7.9, 7.9, 7.9, 8.1], "600 K": [7.2, 7.2, 7.2, 7.0], "900 K": [6.2, 6.2, 6.2, 6.0]}, "highest_power_factor_over_relaxation_time_1e10_W_per_m_K2_s": {"300 K": 25, "600 K": 45, "900 K": 55}, "doping_at_that_power_factor_per_cm3": {"300 K": 1e+21, "600 K": 1e+21, "900 K": 1e+21}, "seebeck_coefficient_at_that_power_factor_microvolt_per_K": {"300 K": -180, "600 K": -245, "900 K": -276}, "gap_of_these_bands_eV": 0.83}, "ground_state": {"method": "r²SCAN", "program": "dft", "energy_above_hull_meV_per_atom": 114, "magnetic_order": "none"}, "notes_on_the_results": {"notes": ["The undoped crystal's own electrons and holes change the coefficient by 10 μV/K or more up to 10¹⁸ per cm³ at 600 K and up to 10²⁰ at 900 K, and the second set's often at heavier doping and lower temperature too. Those values hang on the gap, and on giving electrons and holes the same relaxation time. r²SCAN usually makes a gap too narrow.", "The bands have a gap of 0.83 eV, against a gap of 0.84 eV without spin–orbit coupling.", "Within 0.3 eV of their bottom, the conduction bands have minima at Γ (one valley), at the zone-boundary point k = (0.5, 0.5, −0.5) (one valley, 0.04 eV higher), at the zone-boundary point k = (0.5, 0.5, −0.5) (one valley, 0.08 eV higher), at a point near k = (0.31, 0.32, 0.14) (2 valleys, 0.11 eV higher) and further off at other points. Here k is in the reciprocal axes of the conventional cell. Valleys with a barrier of under 15 meV between them count as one.", "The undoped values hang on the gap, and the coefficient above all on the assumption that electrons and holes have the same relaxation time. At 600 K the two sets disagree even in its sign, so the bands alone don't settle it. At 300 K the gap is too wide for the sums to give them.", "The highest power factor is sought among the dopings of 10¹⁷ to 10²¹ per cm³ that give the coefficient the carriers' own sign, and leave the Fermi level within 0.5 eV of the gap. At 300, 600 and 900 K it is still rising at one of those limits.", "The remaining notes are on the crystal's structure and ground state.", "Without spin–orbit coupling, a narrow gap in r²SCAN of a compound of Sb, Te, Hg or Tl can be too wide as well as too narrow."]}, "run_times": {"this_property": ["r²SCAN+SOC single point with band energies, 4 runs (12 atoms, 96 k-points): from 25 s (bands at 65 k-points) to 47 s (bands at 146 k-points) on 16 vCPUs (AMD EPYC), summing to 2.5 min.", "BoltzTraP2, band interpolation and Boltzmann transport (12 atoms, 16 bands, 416 irreducible k-points): 9 s on 4 vCPUs (AMD EPYC).", "BoltzTraP2, band interpolation and search for valleys (12 atoms, 16 bands, 416 irreducible k-points): 4 s on 4 vCPUs (Intel Xeon).", "Together these used 40 vCPU-minutes."]}}